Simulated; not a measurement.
{"formula": "Y2ScAl6", "space_group": "P6/mmm", "property": "Bader charges", "method": {"name": "r²SCAN, with Bader's analysis of the density", "program": "our DFT code", "known_error": "In our tests on over 100 crystals, our DFT code's and VASP's mean charges of an element differed by 0.01 e in the median, and by about 0.3 e at most, in perchlorates, where our DFT code's match a calculation with all the electrons."}, "notes": ["A Bader charge is not an oxidation state: in a salt it's usually smaller, and in an alloy it also counts how the atoms share the space.", "Our own script averages the atoms' charges, and gives any maximum of the density on a bond between two like atoms of a non-metal or metalloid to those atoms.", "Electrons between the atoms, as in an electride, count as an atom's unless the density has a maximum there."], "structure": {"cell": {"a": 7.81, "c": 3.426}, "sites": [["Y", "2c", "1/3", "2/3", 0], ["Sc", "1a", 0, 0, 0], ["Al", "6k", 0.3299, 0, 0.5]], "relaxed_in": "r²SCAN", "starting_structure": "a calculated one from the Alexandria database"}, "values": {"mean_charges_e": {"Y": 1.39, "Sc": 1.4, "Al": -0.7}, "mean_basin_volumes_Å3": {"Y": 16.4, "Sc": 12.9, "Al": 22.5}}, "ground_state": {"method": "r²SCAN", "program": "our DFT code", "energy_above_hull_meV_per_atom": 58, "magnetic_order": "none"}, "run_times": {"this_property": ["Our DFT code, r²SCAN single point with Bader charges (9 atoms, 735 k-points): 18 s on 4 vCPUs (AMD EPYC)."]}}